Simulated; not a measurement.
{"formula": "La4NS3Cl3", "space_group": "P6_3mc", "property": "elastic stiffness", "method": {"name": "r²SCAN, from the stresses under strains of about 1% with the atoms relaxed, at 0 K", "program": "dft", "known_error": "In our tests of r²SCAN on semiconductors and insulators without moments, the bulk modulus was typically 6% from the measured one (167 crystals), and the shear modulus 4%, mostly too high (57)."}, "notes": ["The constants are the independent ones, in Voigt's notation, with x along a and y in the plane of a and b.", "The first three moduli are a polycrystal's, as Hill's means of Reuss's and Voigt's bounds, and they give the sound speeds and the Debye temperature. The hydrostatic bulk modulus is a single crystal's, in the limit of zero pressure. The minimum conductivity is Cahill's estimate of what vibrations alone would carry in the same solid fully disordered, at high temperature, and isn't the crystal's.", "An elastically stable crystal can still have unstable vibrations.", "The remaining notes are on the crystal's structure and ground state.", "The gap in r²SCAN is typically 20 to 30% too narrow, by our tests."], "values": {"bulk_modulus_GPa": 59.9, "shear_modulus_GPa": 22.1, "young_modulus_GPa": 59.1, "poisson_ratio": 0.34, "elastically_stable": true, "elastic_constants_GPa": {"C11": 91.7, "C12": 50.6, "C13": 35.6, "C33": 112, "C44": 18.1}, "density_g_per_cm3": 4.71, "hydrostatic_bulk_modulus_GPa": 59.9, "bulk_modulus_bounds_GPa": [59.9, 59.9], "shear_modulus_bounds_GPa": [21.3, 22.9], "universal_anisotropy_index": 0.39, "bulk_over_shear_modulus": 2.71, "young_moduli_along_x_y_z_GPa": [61.2, 61.2, 94.4], "linear_compressibilities_along_x_y_z_per_TPa": [5.7, 5.7, 5.29], "longitudinal_sound_speed_km_per_s": 4.36, "transverse_sound_speed_km_per_s": 2.17, "mean_sound_speed_km_per_s": 2.43, "debye_temperature_K": 248, "minimum_lattice_thermal_conductivity_W_per_m_K": 0.57}, "structure": {"cell": {"a": 9.456, "c": 7.032}, "sites": [["La", "2b", "1/3", "2/3", 0], ["La", "6c", 0.2011, 0.7989, 0.4583], ["N", "2b", "1/3", "2/3", 0.3443], ["S", "6c", 0.4685, 0.5315, 0.7392], ["Cl", "6c", 0.1312, 0.8688, 0.0673]], "relaxed_in": "r²SCAN", "starting_structure": "a calculated one from the Materials Project"}, "ground_state": {"method": "r²SCAN", "program": "dft", "energy_above_hull_meV_per_atom": 0, "magnetic_order": "none"}, "run_times": {"this_property": ["r²SCAN relaxation in a fixed cell for the elastic constants, 5 runs (22 atoms, 36 k-points): from 23 s (4 steps) to 49 s (5 steps) on 16 vCPUs (AMD EPYC), summing to 3.1 min."]}}